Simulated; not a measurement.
{"formula": "Ba2Ag2HfSe5", "space_group": "C2/m", "property": "lattice thermal conductivity", "of": {"temperature_K": 600}, "method": {"name": "the phonons' Boltzmann equation with three-phonon, four-phonon and isotope scattering, and wave-like tunnelling between branches, on forces from r²SCAN+rVV10", "program": "The DFT code, phono3py 4.13 and FourPhonon 1.3, with our own scripts for the force constants", "known_error": "In our tests near 300 K, some in PBEsol, crystals that were too anharmonic for this method or had imaginary modes came out at 0.3 to 4 times the measured value."}, "notes": ["The crystal is taken as perfectly ordered, and any mixing of its elements on one kind of site, as in a solid solution, would usually lower the conductivity, and greatly if their masses differ widely.", "An element's sites are numbered in the order in which the structure lists them.", "Wavevectors q are in the reciprocal axes of the conventional cell.", "The values leave out spin–orbit coupling.", "The remaining notes are on the crystal's structure and ground state.", "r²SCAN+rVV10 puts Cu's and Ag's filled d levels too high, so such a compound's gap is typically 0.6 to 1.1 eV too narrow, and can close."], "caution": "Some of these results are doubtful; see the notes after them.", "structure": {"cell": {"a": 13.475, "b": 4.13, "c": 10.857, "beta": 119.36}, "sites": [["Ag", "4i", 0.3406, 0, 0.5734], ["Ba", "4i", 0.1528, 0, 0.7421], ["Hf", "2a", 0, 0, 0], ["Se", "2d", 0, 0.5, 0.5], ["Se", "4i", 0.1587, 0, 0.272], ["Se", "4i", 0.3917, 0, 0.0482]], "relaxed_in": "r²SCAN+rVV10", "starting_structure": "a calculated one, made by putting other elements into a structure from the Materials Project or the Crystallography Open Database and relaxing it with the learned potential PET-OMat"}, "values": {"conductivity_W_per_m_K": null}, "ground_state": {"method": "r²SCAN+rVV10", "program": "dft", "energy_above_hull_meV_per_atom": 30, "magnetic_order": "none"}, "notes_on_the_results": {"notes": ["The conductivity isn't settled, since at 600 K the calculated widths of its phonons are on average 22.8% of their frequencies, counting none as over 100%, and we trust this perturbation theory only up to 8%. Without four-phonon scattering, whose calculated rates are unsure once they are so high, the mean width would be 13.1%. The fitted force constants give no imaginary phonon.", "The solution itself came to 0.40 W/(m K), as a mean over directions. That and the figures below may be far off, and count as no values. In our tests, crystals that were too anharmonic mostly came out at 0.4 to 0.9 times their measured conductivities, but CuI at 4 times. The force constants were fitted to the forces in 142 randomly displaced supercells, with Born charges found by perturbation theory with r²SCAN.", "By direction, the solution came to 0.36 W/(m K) along a, 0.44 along b and 0.39 along c, and its principal values are 0.36, 0.41 and 0.44. The lowest lies 11° from a.", "The heat capacity is 1.56 MJ/(m³ K). In displacements as large as classical thermal motion's, the cubic forces are 30% of the harmonic ones. The strongest bonds set that figure, which says little of a loosely held atom. Over all the modes, most of which carry little heat, the phonons' widths are on average 22.8% of their frequencies, and would be 13.1% without four-phonon scattering. Four-phonon collisions make 34% of the scattering of those that carry the heat.", "Half of the heat is carried by phonons below 42 cm⁻¹, and nine tenths below 122, in a spectrum that reaches 214. Half is carried by free paths of over 1.1 nm, in modes that hold 1.8% of the heat capacity. Half is carried by phonons that are faster than 1.5 km/s, and half by those that live longer than 0.82 ps. These medians follow whichever modes still carry the heat, so more scattering can raise them.", "By frequency, in steps of 20 cm⁻¹ from zero, the shares of the heat are 32, 16, 12, 10, 12, 7, 4 and 2%, with 4% above 160. By branch, counted from the lowest at each wavevector, the first 6 carry 21, 17, 7, 7, 2 and 3%, and the other 24 together 42%.", "These are the 8 modes with the largest shares of the heat on this mesh of 1,050 wavevectors, each with its number of equivalent wavevectors, its frequency, speed and lifetime, and their joint share: branch 1 at q = (0, 0, 1/7), ×2, 10 cm⁻¹, 2.3 km/s, 31 ps, 4.9%; branch 1 at q = (1/5, 0, −1/7), ×2, 7 cm⁻¹, 1.6 km/s, 32 ps, 2.8%; branch 2 at q = (1/5, 0, 0), ×2, 11 cm⁻¹, 1.9 km/s, 22 ps, 2.8%; branch 1 at q = (1/5, 0, 0), ×2, 10 cm⁻¹, 2.3 km/s, 15 ps, 2.7%; branch 3 at q = (1/5, 0, −1/7), ×2, 19 cm⁻¹, 3.4 km/s, 4.4 ps, 1.7%; branch 2 at q = (1/5, 1/15, −1/7), ×4, 15 cm⁻¹, 1.8 km/s, 7.4 ps, 1.4%; branch 3 at q = (0, 0, 1/7), ×2, 19 cm⁻¹, 3.7 km/s, 3.3 ps, 1.4%; branch 2 at q = (1/5, 0, −1/7), ×2, 12 cm⁻¹, 2.1 km/s, 8.9 ps, 1.3%. The modes nearest Γ also stand for the longer waves that the mesh misses, so their shares, and those of the lowest frequencies, depend on the mesh. The four-phonon rates are sampled at random, so the lifetime and share of a mode that is scattered mostly that way can be far off.", "It would be 33% higher without four-phonon scattering, the same with one isotope of each element, and the same by relaxation times, which treat every collision as resisting the flow. Tunnelling between modes gives 59% of it, or 0.24 W/(m K), which is left out of the shares of the heat above. Our own correction for the longest sound waves, which phono3py's mesh samples poorly, gives 5% of the conductivity. In grains of 100 nm, whose walls scatter every phonon, it is 0.39 W/(m K), or 98% as much. That includes 0.24 W/(m K) of tunnelling, which was calculated again with the walls' scattering added to the modes' widths. Of the heat in those grains, tunnelling aside, half is carried below 48 cm⁻¹ and nine tenths below 125, and the lowest three branches carry 41%. With tunnelling, the conductivity within such a grain is 0.34 W/(m K) along a, 0.44 along b and 0.37 along c. Tunnelling isn't calculated again for the mean values without four-phonon scattering and with one isotope of each element, but is held at 0.24 W/(m K).", "By the fitted force constants, the lowest optical mode at Γ is 22 cm⁻¹, with 69% of its kinetic energy on Ag, 17% on Se and 12% on Ba; and the lowest mode of the waves that double the cell, at the zone-boundary point q = (1, 0, 0), is 23 cm⁻¹, with 42% of its kinetic energy on Ba, 41% on Se (23% on Se2) and 14% on Hf. Under 40 cm⁻¹ the fit can be off by tens of cm⁻¹, and can hide a weak instability. A mode can be low because its atoms are heavy, so these shares needn't show which atom is held most loosely.", "At 600 K its phonons are strongly damped. Heat then also shifts their frequencies, which is left out, and can change the value by a third or more.", "A separate calculation of its harmonic spectrum, by frozen waves, found no imaginary mode at its own wavevectors."]}, "run_times": {"this_property": ["Drawing of randomly displaced supercells: 1 s on 4 vCPUs (AMD EPYC).", "r²SCAN+rVV10 single point, 146 runs: from 11 s (30 atoms, 24 k-points) to 78 s (50 atoms, 40 k-points) on 16 vCPUs (AMD EPYC), summing to 80 min.", "r²SCAN DFPT permittivity and Born charges with their ground state (10 atoms, 108 k-points, 450-point k-mesh for the density and further k-points of its own for the field's response): 4.1 min on 16 vCPUs (AMD EPYC).", "phono3py and FourPhonon, phonon Boltzmann transport with three-phonon scattering and randomly sampled four-phonon processes, after a fit of force constants to given forces (10 atoms, 1,050 three-phonon q-points): 7.0 min on 16 vCPUs (AMD EPYC).", "Together these used 24 vCPU-hours."]}}